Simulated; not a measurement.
{"formula": "MgNi4Au", "space_group": "F-43m", "property": "magnetic ground state among collinear orders", "method": {"name": "r²SCAN", "program": "dft", "known_error": "On metals of V to Ni other than oxides and halides in our tests, it told rightly whether a magnet has a net moment or is an antiferromagnet in 82 of 96, made strong magnets' net moments 14% too large on average, and gave moments to 13 of 22 that have no magnetic order. Its competing phases and elements may have used any of our builds. Put on one zero, their energies agreed within 0.13 meV per atom in nine of ten, but about one magnetic run in fifty ended in another state."}, "notes": ["The moments are spins alone, and a site's is that within a sphere whose radius is about 0.4 of its atom's shortest bond.", "The values with spin–orbit coupling rest on a further run, with no atom moved and the spins started along c. All the others leave it out.", "Moments that are too large can reverse the polarisation's sign, as they do in iron.", "In our tests r²SCAN made most magnetic metals' net moments too large, a few by over half. A weak moment can be several times too large, and even a large one may not be real."], "caution": "Some of these results are doubtful; see the notes after them.", "values": {"magnetic_order": "ferromagnetic", "kind_of_order_is_decided_in_this_method": true, "net_moment_μB_per_formula_unit": 1.75, "magnetisation_T": 0.27, "site_moments_μB": {"Ni": 0.49}, "spin_polarisation_at_fermi_level_percent": -48, "with_spin_orbit": {"sizes_of_spin_moments_μB": {"Ni": 0.5}, "net_spin_moment_μB_per_formula_unit": 1.79}, "without_it_on_the_same_k_points": {"sizes_of_spin_moments_μB": {"Ni": 0.5}, "net_spin_moment_μB_per_formula_unit": 1.81}, "list_of_orders": [{"order": "parallel spins", "energy_meV_per_magnetic_atom": 0}, {"order": "parallel spins (0.1 μB on Ni)", "energy_meV_per_magnetic_atom": 10.3}, {"order": "spins opposed in half of the Ni–Ni pairs at 4.12 Å (0.3 μB on only 3/4 of the Ni)", "energy_meV_per_magnetic_atom": 11.9}, {"order": "no moments", "energy_meV_per_magnetic_atom": 12.9}]}, "structure": {"cell": {"a": 6.725}, "sites": [["Mg", "4a", 0, 0, 0], ["Ni", "16e", 0.6249, 0.6249, 0.6249], ["Au", "4c", 0.25, 0.25, 0.25]], "relaxed_in": "r²SCAN", "starting_structure": "a calculated one from the Alexandria database"}, "ground_state": {"method": "r²SCAN", "program": "dft", "energy_above_hull_meV_per_atom": 124}, "notes_on_the_results": {"notes": ["By their coarse meshes of k-points, the list's energies can be several meV off.", "The polarisation is averaged over about 0.1 eV, and is negative since it favours the minority spin.", "DFT often gives a metal weak moments that the real one lacks, so this one's may not be real.", "This is the lowest state found from nine collinear starts. The list's distances and energies, per Ni, are from rougher runs with fewer k-points, on the structure relaxed from parallel spins. With the full k-points, and relaxed only where that promised a gain, the best other state lies 11.2 meV per Ni higher."]}}